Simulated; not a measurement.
{"formula": "GaSb", "space_group": "F-43m", "property": "relaxed structure and ground state", "method": {"name": "LDA", "program": "dft", "in_general": "The crystal is relaxed with density functional theory in a plane-wave PAW code, using LDA, the local density approximation, with spin. DFT starts from a learned potential's guess (PET-MAD or PET-OMat) where that lies near the starting structure, and from the starting structure too where the guess goes far. A few collinear magnetic orders are tried wherever a moment survives, and the relaxation keeps the starting symmetry unless such an order lowers it. All this is at 0 K, for perfectly ordered crystals, without zero-point energy, spin–orbit coupling, a Hubbard U or long-range dispersion forces.", "caveats": ["Its PAW files were made for PBE, and in tests two programs' LDA formation energies typically differed by 0.01 eV per atom, and by 0.02 in oxides."]}, "structure": {"cell": {"a": 6.049}, "sites": [["Ga", "4a", 0, 0, 0], ["Sb", "4c", 0.25, 0.25, 0.25]], "relaxed_in": "LDA", "starting_structure": "a calculated one from the Materials Project", "before_relaxation": {"space_group": "F-43m", "cell": {"a": 6.137}, "sites": [["Ga", "4a", 0, 0, 0], ["Sb", "4c", 0.25, 0.25, 0.25]]}}, "values": {"volume_Å3_per_atom": 27.66, "density_g_per_cm3": 5.75, "formation_energy_eV_per_atom": -0.127, "band_gap_eV": 0.07, "least_direct_gap_eV": 0.07, "magnetic_order": "none"}, "notes_on_the_results": {"notes": ["Relaxed GaSb: space group F-43m, 2 atoms in the primitive cell, 27.66 Å³ per atom, 5.75 g/cm³", "Neighbours: Ga has 4 Sb at 2.62 Å [tetrahedron]. Sb has 4 Ga at 2.62 Å [tetrahedron].", "Formation energy: −0.127 eV per atom, from α-Ga (space group Cmce) and rhombohedral Sb (space group R-3m).", "Magnetism: no moments survive from a start with parallel spins.", "Band gap (LDA): 0.07 eV, direct, at Γ."]}, "run_times": {"this_calculation": ["LDA single point, 3 runs (2 atoms): from 1 s (1,024 k-points, light settings) to 3 s (6×6×6 k-mesh, spin-polarised) on 4 vCPUs (Intel Xeon), summing to 6 s.", "LDA relaxation, 2 runs (2 atoms): 25 s (16×16×16 k-mesh, 4 steps) and 28 s (12×12×12 k-mesh, 3 steps) on 4 vCPUs (Intel Xeon).", "LDA single point with band energies, 3 runs (2 atoms, 9×9×9 k-mesh): from 1 s (bands at 13 k-points) to 10 s (bands at 132 k-points) on 4 vCPUs (Intel Xeon), summing to 13 s.", "Together these used 4.8 vCPU-minutes."]}}